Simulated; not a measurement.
{"what": "the Si 2p, O 1s and N 1s XPS lines at a defect", "defect": "Si in place of Hf", "place": "3.0 Å from the electrode's outer plane at interface 1", "stack": "amorphous HfO₂ between TaN(001) electrodes with 4.8 more O per nm²", "series": ["XPS lines: Si in place of the oxide's cation at the interface, for amorphous HfO₂ between electrodes, by the electrode"], "model": "The clean cell has 313 atoms and an area of 126 Å², with sides of 11.2 and 11.2 Å. It repeats the electrode and the oxide with no vacuum, so it's a shorted capacitor with two interfaces, whose outer planes of metal are 19.8 Å apart. The electrode is 5 atomic planes of stoichiometric rock-salt TaN(001). It has r²SCAN's lattice. The oxide has 6 O atoms beyond its formula for each interface. So thin a glass lies partly in layers along the electrodes. The learned potential PET-MAD melted the oxide and cooled it over 19 ps to its bulk's density, with springs that kept the electrode whole and the layers from mixing. r²SCAN took the lowest of 3 such stacks, tried 14 local disturbances on it (none of the last round lowered it by over 0.06 eV), and relaxed its atoms and period. It is one model, and a real interface has many structures. A barrier comes from a straight line through the oxide's inner potentials, extended towards the metal, though in a glass they can bend. ", "method": "XPS binding energies by ΔSCF in VASP 6.6.1, with plane waves to 420 eV and PAW potentials, in the meta-GGA r²SCAN, the meta-GGA LAK and the GGA PBEsol, each self-consistent. A binding energy is the total energy with one core electron taken from one atom, less the ground state's, with the atoms held. The valence electrons relax about the hole. The hole is spherical and has no spin, and the other core electrons are frozen, so there are no multiplets, spin–orbit splittings, satellites or widths. The structures were relaxed beforehand in our DFT code's r²SCAN. The runs have the one k-point (¼, ¼, 0), 0.2 eV of Gaussian smearing and no spin. The electron goes to the Fermi level, so the cell stays neutral. The hole's periodic images are removed by this study's own model of a Gaussian charge between grounded plates, with the oxide's calculated optical permittivity. The metal's electrons screen the hole, partly on its own atom, whose gain is counted in the bands within about 1 eV of the Fermi level. Holes are made only in the metal and within about 5.5 Å of it, since in so small a cell a further one and its images can pull the oxide's conduction band down to the Fermi level. The defect has the lowest form that a search found near its site, from starts that were built by rule or proposed by learned potentials. It's named as it was built, and its bonds show what it became. Only a few of the added and near atoms have a hole. Most near ones were picked for a bond to an added atom or for the largest change of their potential in our DFT code, so they aren't typical. The Fermi level sets its charge. Its own images are removed by that model too, with the static permittivity and a charge that is fitted to the far atoms' levels. The PAW files are Hf_sv_GW, N, O, Si_GW and Ta_sv_GW. Where mixing didn't settle, a run went on by direct minimisation, and any error from FEXCP is that first try's.", "known_errors": "Against measurements, this study's HSE06 values (r²SCAN's at metals) were off on average by 0.32 eV (28.4%) in 55 shifts of atoms at interfaces or defects (with the right sign in 50 of the 51 of 0.3 eV or more), 0.33 eV (12.1%) in 16 shifts between layers (with the right sign in 16 of the 16 of 0.3 eV or more) and 0.42 eV (42% of a typical shift of 1 eV) in 38 lines counted from another element's or from a metal's Fermi level. Our marks are 25% with nine right signs in ten for each of the first two groups, and 0.5 eV for the third. By those, the first misses. Without GeO₂'s values, whose miss led us to change Ge's PAW file, the first group was 0.29 eV (26.6%) off, and the first misses. 49 more measured values have no calculated one. A measured peak's assignment to a bonding is itself often inferred, and some were measured on another shell, as Ga's and Ge's 3d. Of the shifts in the first two groups, Si's 36 were 0.20 eV (10.8%) off; O's 12 were 0.50 eV (32.1%) off. As a test of the frozen core, HSE06's shifts between gas molecules were set against all-electron ΔSCF in PySCF: Si 2p was, on average over 5 shifts, 0.26 eV (12%) too large; O 1s was, on average over 15 shifts, 0.02 eV (1%) off; N 1s was, on average over 5 shifts, 0.07 eV (2%) off. The oxide's binding energies include this model's interface dipole, and are probably too high: against 18 measurements, such stacks' barriers for electrons in our DFT code's HSE06 were 0.8 eV off on average (25%) with oxidised interfaces and 1.3 eV (42%) with stoichiometric ones, mostly too low. In r²SCAN, in two stacks on Ru, a 4 × 4 mesh of k-points lowered the metal's line by 0.12 to 0.13 eV, which can be most of a metal atom's shift, and six of the oxide's by up to 0.06 eV (6% of a shift of 1 eV). In four stacks, twice the area moved eight of the oxide's lines by −0.07 to +0.12 eV. It raised most those whose hole draws part of an electron into the oxide, as happens where the barrier is low. ", "notes": ["With the defect, 6 bonds beyond the defect's own atoms have formed or broken, so the changes include a rearrangement of the stack."], "conventions": "A shift is positive where the binding energy is higher, and counts from a layer's mean line in the clean stack: O 1s from that of the amorphous HfO₂ and N 1s from that of the electrode. A mean line is that of the layer's regular inner atoms, with their mean initial state and the mean screening of up to three of them. In the oxide they are those 3 to 5.5 Å from the metal, which screens them more than it would a thick film, and so unevenly that this zero is uncertain by a few tenths of an eV. A shift's initial-state part is that of the core's Kohn–Sham level in the ground state, and its final-state part is the rest, which comes from how the hole is screened. Each binding energy is calculated as a difference from the same line in a gas, and put on an absolute scale by the measured Si 2p at 107.3 eV in SiH₄ (as given in Ozaki, arXiv:1607.05544, 2016), O 1s at 539.9 eV in H₂O (as given in Huang, J. Chem. Theory Comput., 20, 7990, 2024) and N 1s at 405.56 eV in NH₃ (as given in Huang, J. Chem. Theory Comput., 20, 7990, 2024). A shift uses no measured value. Bader charges are our DFT code's, in r²SCAN, without the hole. Atoms keep their numbers in the clean stack. A depth counts from the plane that divides two layers, which an interface's own atoms can lie on either side of. Added atoms follow the last. A change is an atom's binding energy with the defect, less its own in the clean stack. Places in Å count from the defect's centre, with z across the layers.", "mean_lines_of_the_clean_stack": [{"line": "N 1s", "layer": "electrode", "inner_atoms": 13, "of_which_a_hole_counts_in_the_mean": 1, "shift_eV": "the zero", "N 1s binding energy from the Fermi level, eV": {"r²SCAN": 398.02, "LAK": 397.97, "PBEsol": 398.3}, "standard_deviation_of_their_initial_state_shifts_in_PBEsol_eV": 0.13}, {"line": "O 1s", "layer": "amorphous HfO₂", "inner_atoms": 33, "of_which_a_hole_counts_in_the_mean": 3, "shift_eV": "the zero", "O 1s binding energy from the Fermi level, eV": {"r²SCAN": 531.04, "LAK": 531.08, "PBEsol": 531.12}, "standard_deviation_of_their_initial_state_shifts_in_PBEsol_eV": 0.27, "part of the line that is screening by the other layers, in the continuum model, eV": -0.31}], "the_same_atoms_in_the_clean_stack": [{"atom": "O168", "place": "4.3 Å into the amorphous HfO₂ from the electrode's outer plane at interface 1", "bonds_angstrom": {"Hf270": 2.092, "Hf194": 2.15, "Hf180": 2.151}, "bond_angles_degrees": [105, 108, 146], "bader_charge": -1.35, "O 1s shift, eV": {"r²SCAN": -0.27, "LAK": -0.27, "PBEsol": -0.26}, "parts_of_PBEsol's_shift_eV": {"initial_state": -0.23, "final_state": -0.03}, "O 1s binding energy from the Fermi level, eV": {"r²SCAN": 530.76, "LAK": 530.8, "PBEsol": 530.86}, "its_gain_of_electrons_with_the_hole_in_r²SCAN": 0.0}, {"atom": "N108", "place": "in the electrode's outer plane at interface 1", "bonds_angstrom": {"Ta119": 2.183, "Ta118": 2.195, "Ta88": 2.233, "Ta110": 2.241, "Ta128": 2.246, "Hf194": 2.489}, "bader_charge": -1.82, "N 1s shift, eV": {"r²SCAN": -0.38, "LAK": -0.4, "PBEsol": -0.36}, "parts_of_PBEsol's_shift_eV": {"initial_state": -0.33, "final_state": -0.03}, "N 1s binding energy from the Fermi level, eV": {"r²SCAN": 397.65, "LAK": 397.57, "PBEsol": 397.94}}], "with_the_defect": [{"place": "3.0 Å into the amorphous HfO₂ from the electrode's outer plane at interface 1", "new_bonds_angstrom": {"Hf163–O303": 2.73, "O168–Si314": 1.64, "O169–Si314": 1.6, "Hf180–O306": 2.41, "Hf292–O307": 2.47, "O294–Si314": 1.68, "Hf299–O312": 2.44, "O304–Si314": 1.66}, "broken_bonds_angstrom": {"Hf163–O212": 3.76, "O169–Hf239": 3.12}, "atoms_with_a_hole": [{"atom": "Si314", "which": "added", "place": "3.0 Å into the amorphous HfO₂ from the electrode's outer plane at interface 1", "bonds_angstrom": {"O169": 1.605, "O168": 1.642, "O304": 1.656, "O294": 1.68}, "bader_charge": 3.31, "Si 2p binding energy from the Fermi level, eV": {"r²SCAN": 103.01, "LAK": 103.24, "PBEsol": 102.79}, "its_gain_of_electrons_with_the_hole_in_r²SCAN": 0.03}, {"atom": "O168", "which": "bonded to the added Si", "place": "4.3 Å into the amorphous HfO₂ from the electrode's outer plane at interface 1", "bonds_angstrom": {"Si314": 1.642, "Hf270": 2.085, "Hf180": 2.197}, "bond_angles_degrees": [101, 112, 147], "bader_charge": -1.53, "O 1s shift, eV": {"r²SCAN": 0.78, "LAK": 0.83, "PBEsol": 0.74}, "parts_of_PBEsol's_shift_eV": {"initial_state": 0.14, "final_state": 0.6}, "O 1s binding energy from the Fermi level, eV": {"r²SCAN": 531.82, "LAK": 531.91, "PBEsol": 531.86}, "its_gain_of_electrons_with_the_hole_in_r²SCAN": 0.0, "change_eV": {"r²SCAN": 1.06, "LAK": 1.1, "PBEsol": 1.0}, "parts_of_PBEsol's_change_eV": {"initial_state": 0.37, "final_state": 0.63}}, {"atom": "N108", "which": "3.1 Å from the defect's centre", "place": "in the electrode's outer plane at interface 1", "bonds_angstrom": {"Ta119": 2.1, "Ta110": 2.146, "Ta118": 2.201, "Ta128": 2.228, "Ta88": 2.231}, "bader_charge": -1.77, "N 1s shift, eV": {"r²SCAN": -0.33, "LAK": -0.32, "PBEsol": -0.35}, "parts_of_PBEsol's_shift_eV": {"initial_state": -0.28, "final_state": -0.07}, "N 1s binding energy from the Fermi level, eV": {"r²SCAN": 397.69, "LAK": 397.65, "PBEsol": 397.95}, "change_eV": {"r²SCAN": 0.05, "LAK": 0.08, "PBEsol": 0.01}, "parts_of_PBEsol's_change_eV": {"initial_state": 0.05, "final_state": -0.04}}], "near_atoms_angstrom": {"Si314": [0.0, 0.0, 0.0], "O169": [1.03, 1.04, 0.66], "O168": [-0.83, -0.46, 1.34], "O304": [0.71, -1.26, -0.81], "O294": [-1.39, 0.38, -0.86], "Hf270": [-2.74, -0.73, 0.55], "N108": [0.36, 1.02, -2.9], "Ta118": [0.8, -1.13, -3.03], "O290": [2.66, 1.64, -1.23], "Ta119": [-1.68, 0.53, -3.08], "Hf163": [2.01, 2.17, 1.96], "O305": [0.25, 3.39, -1.13], "O259": [0.36, -2.31, 2.74], "Hf292": [1.32, -3.39, -0.39], "N114": [-1.34, -1.67, -2.99], "Hf180": [-0.77, -0.83, 3.51], "O236": [2.54, -2.57, 1.13]}, "PBEsol's initial-state changes of the near atoms' lines, with no hole, eV": {"O169 1s": 0.31, "O168 1s": 0.37, "O304 1s": 0.28, "O294 1s": 0.48, "Hf270 4f": 0.05, "N108 1s": 0.05, "Ta118 4f": 0.02, "O290 1s": -0.35, "Ta119 4f": 0.08, "Hf163 4f": 0.66, "O305 1s": -0.41, "O259 1s": -0.04, "Hf292 4f": 0.13, "N114 1s": -0.1, "Hf180 4f": 0.09, "O236 1s": -0.06}}], "agreement_of_the_functionals_on_the_changes": {"margin": 0.1, "all methods": {"on_each_atom's_sign": {"agree": 1, "disagree": 0, "too_close_to_tell": 1}, "on_each_pair's_order": {"agree": 1, "disagree": 0}}, "LAK against r²SCAN": {"on_each_atom's_sign": {"agree": 1, "disagree": 0, "too_close_to_tell": 1}, "on_each_pair's_order": {"agree": 1, "disagree": 0}, "mean_difference": 0.035, "mean_absolute_difference_as_percent_of_the_mean_size": 6.3, "mean_absolute_difference_in_changes_between_atoms_as_percent_of_their_mean_size": 1.0}, "PBEsol against r²SCAN": {"on_each_atom's_sign": {"agree": 1, "disagree": 0, "too_close_to_tell": 1}, "on_each_pair's_order": {"agree": 1, "disagree": 0}, "mean_difference": -0.05, "mean_absolute_difference_as_percent_of_the_mean_size": 9.0, "mean_absolute_difference_in_changes_between_atoms_as_percent_of_their_mean_size": 2.0}}, "median minutes for one hole on 32 CPUs, with each functional starting from the last one's orbitals": {"PBEsol": 13.7, "r²SCAN": 7.0, "LAK": 8.8}, "run_times": ["single points of the ground state in VASP, in PBEsol, then r²SCAN, then LAK, 2 runs (313 atoms): 1,255 to 2,441 s each on 32 vCPUs (AMD EPYC).", "single points with a core hole in VASP, in PBEsol, then r²SCAN, then LAK, 8 runs (313 atoms): 1,088 to 2,167 s each on 32 vCPUs (AMD EPYC, Intel Xeon)."]}